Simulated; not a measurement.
{"formula": "Sr2ZnSi2O7", "space_group": "P-42_1m", "property": "second-order optical susceptibility", "method": {"name": "r²SCAN perturbation theory to third order, for the electrons at low frequency with the ions held", "program": "The DFT code, with our own scripts for the figures over directions", "known_error": "In our tests on 17 crystals with gaps over 1.5 eV in r²SCAN, a main entry was typically 15% from the one measured with infrared light and at worst 3 times it, in NaNO₂, and small entries were far rougher."}, "notes": ["The response has local fields but no excitons, and keeps r²SCAN's own gap, which is about 4.7 eV on its k-mesh, though a mesh can miss the band edges.", "d is half of χ⁽²⁾, in Voigt's notation with x, y and z along a, b and c. Symmetry, and Kleinman's at low frequency, gives the entries that aren't listed, and all change sign in the inverted crystal.", "A powder's d is Kurtz and Perry's root mean square over orientations, which ignores phase matching. The largest d is a size, without its sign.", "Miller's ratio is the powder's d over the cube of the mean linear susceptibility.", "r²SCAN can make the gap of an oxide of Zn far too narrow and the electrons' response too large, as in our tests it made ZnO's d₃₃ three times what Zu et al. (arXiv:2304.14532) measured.", "The remaining notes are on the crystal's structure and ground state.", "The gap in r²SCAN is typically 20 to 30% too narrow, by our tests."], "values": {"powder_d_pm_per_V": 0.13, "largest_d_with_pump_and_harmonic_polarised_alike_pm_per_V": 0.18, "light_polarised_for_that_d": "at θ = 55° from z and φ = 45° from x", "d_pm_per_V": {"d14": -0.15}, "refractive_indices_for_light_polarised": {"across c": 1.687, "along c": 1.677}, "miller_ratio_pm_per_V": 0.021}, "structure": {"cell": {"a": 8.002, "c": 5.169}, "sites": [["Sr", "4e", 0.1655, 0.6655, 0.4931], ["Zn", "2a", 0, 0, 0], ["Si", "4e", 0.3613, 0.8613, 0.0529], ["O", "2c", 0, 0.5, 0.8393], ["O", "4e", 0.3603, 0.8603, 0.7432], ["O", "8f", 0.0799, 0.1903, 0.8012]], "relaxed_in": "r²SCAN", "starting_structure": "a calculated one from the Materials Project"}, "ground_state": {"method": "r²SCAN", "program": "dft", "energy_above_hull_meV_per_atom": 0, "magnetic_order": "none"}, "run_times": {"this_property": ["r²SCAN DFPT Raman tensors and χ⁽²⁾ with their ground state (24 atoms, 12 k-points, 45-point k-mesh for the density and further k-points of its own for the field's response): 85 s on 16 vCPUs (AMD EPYC)."]}}